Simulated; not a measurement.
{"formula": "Cs3NdSm2Te6", "space_group": "C2/m", "property": "band gap", "method": {"name": "HSE06, without phonons or spin–orbit coupling, but for the values that name the coupling", "program": "our DFT code", "known_error": "In our tests on six semiconductors with 4f electrons in the core, HSE06's gap was narrower than the measured one, mostly an edge of absorption, by 0.35 eV on average and by up to 0.6."}, "notes": ["HSE06's band edges were sought on its k-mesh, at points where the ground state's bands lie at or near their edges, and where its own levels pointed to a narrower gap. So a place that symmetry doesn't fix is usually taken from those bands, and is only rough.", "Real 4f levels can lie within the gap, and absorb light below it.", "Coordinates of k are in the reciprocal axes of the conventional cell.", "The remaining notes are on the crystal's structure and ground state.", "Nd and Sm are calculated as trivalent, with their 4f electrons held in the core, so those moments and levels are left out. Their PAW files are pslibrary's, regenerated with an added f projector that was set by agreement with VASP.", "Sm's empty 4f level may really lie below the conduction band, and narrow the gap.", "The ground state's values with spin–orbit coupling are our DFT code's without it, plus the changes that VASP finds in r²SCAN, since our DFT code can't add it with our PAW files that hold 4f electrons in the core."], "caution": "The crystal's structure or ground state is in some doubt; see the notes after the results.", "structure": {"cell": {"a": 7.946, "b": 13.763, "c": 9.262, "beta": 106.62}, "sites": [["Cs", "2a", 0, 0, 0], ["Cs", "4g", 0, 0.3344, 0], ["Nd", "2d", 0, 0.5, 0.5], ["Sm", "4h", 0, 0.1668, 0.5], ["Te", "4i", 0.2287, 0, 0.6953], ["Te", "8j", 0.2335, 0.3318, 0.6958]], "relaxed_in": "r²SCAN+rVV10", "starting_structure": "a calculated one from the Alexandria database"}, "values": {"band_gap_eV": 1.87, "gap_type": "indirect", "valence_top_at": "Γ", "conduction_bottom_at": "zone-boundary point k = (0, 1, 0)", "least_direct_gap_eV": 2.44, "least_direct_gap_at": "near k = (0.51, 0.3, −0.45)", "band_gap_with_spin_orbit_eV": 1.58, "least_direct_gap_with_spin_orbit_eV": 2.31}, "ground_state": {"method": "r²SCAN+rVV10", "program": "our DFT code", "energy_above_hull_meV_per_atom": 0, "band_gap_eV": 1.49, "band_gap_with_spin_orbit_eV": 1.2, "magnetic_order_without_4f_moments": "none"}, "notes_on_the_results": {"notes": ["The gap with spin–orbit coupling is HSE06's, less the 0.29 eV that the coupling takes from the gap in VASP's r²SCAN on this structure. That is only an estimate, and may be too wide, since VASP's band edges weren't searched for. The least direct gap with it is estimated in the same way. The coupling can't be added in our DFT code, since our PAW files with 4f electrons in the core are only scalar-relativistic.", "The remaining notes are on the crystal's structure and ground state.", "The ground state's band edges weren't searched for again with spin–orbit coupling, so its gap with that may be too wide."]}, "run_times": {"this_property": ["Our DFT code, HSE06 single point with band energies (12 atoms, 36 k-points, bands at 6 k-points): 3.3 min on 32 vCPUs (Intel Xeon)."]}}